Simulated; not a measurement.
{"reaction": "[Ce(H₂O)₈]³⁺ + C₆H₄NO₂⁻ ⇌ [Ce(C₆H₄NO₂)(H₂O)₇]²⁺ + H₂O", "what": "Binding of C₆H₄NO₂⁻, to give Ce(III) with 1 × picolinate, at a net charge of +2", "ligand": {"name": "picolinate", "as_a_neutral_molecule": "C₆H₅NO₂", "SMILES_without_its_movable_protons,_and_with_its_donors_numbered": "[n:1]1ccccc1C([O-:2])=[O:3]"}, "about": "An equilibrium in water at 25 °C and infinite dilution, of the sort that decides what wet etches, cleans and polishes dissolve and keep in solution. A complex here has one central atom, and is given in its lowest form found, with whatever number of bound waters that has. Ions and ligands are crossed to fill series, so many of these species would really precipitate, polymerise or react further, or form too slowly to be seen, and none of that is considered.", "series": ["Binding of C₆H₄NO₂⁻, to give M(III) with 1 × picolinate, at a net charge of +2", "Binding of L, with a charge of −1, to give Ce(III) with 1 × L, at a net charge of +2", "Binding of C₆H₄NO₂⁻, to give Ce(III) with n × picolinate, at a net charge of +3 − n"], "method": {"solvent": "There are two models of the water, both inside a continuum. The fuller one gives each solute 12 explicit outer waters, beyond any that are bound to its centre. The other has no outer waters. The continuum has no hydrogen bonds, and hydrates small or highly charged ions too weakly, so without outer waters a reaction that neutralises charge is often too favourable by many powers of ten.", "structures": "The learned potential OrbMol-v2, with a cheap continuum and corrections from DFT, searched the number of bound waters, the donors, the protons' places, the shape and the conformation. The lowest forms were then relaxed in B3LYP-D4 by PySCF, in C-PCM water with SMD's radii, with def2-SVP on H to F, def2-TZVP on heavier atoms (less the main groups' f functions), and diffuse functions on N, chalcogens and halogens. They were ranked by their free energy in ωB97M-V, the main method, less 8 kJ/mol for each bound water, which is our estimate of its gain from outer waters. The lowest was given outer waters, as were any close second and any likely form with one or two more bound waters, which may last only among outer ones. The lowest of those was then taken, by that method and the potential's vibrations, or by DFT's own where those were in doubt. It's used in every method. The model with no outer waters uses the form from which that cluster was begun, which needn't be its own lowest. Except under its clusters, a species is described below as it is with no outer waters.", "outer_waters": "The learned potential searched about 250 arrangements of the outer waters on that form, and B3LYP-D4 relaxed the whole of the likeliest cluster in which the solute keeps its protons and ligands. Its vibrations are from one-sided differences of DFT's forces, less the potential's estimate of their anharmonic error. A solute X has the chemical potential of X(H₂O)₁₂, less that of (H₂O)₁₂ at a twelfth of the liquid's concentration. One minimum so stands for the liquid's many arrangements. Bound waters may come off as it relaxes, which leaves more than 12 outer ones, and those further ones are subtracted at water's own chemical potential. The solute's conformation isn't searched again among the waters, so it may keep an inner hydrogen bond that they would really open. A free ligand, or an ion with only water's ligands, usually has the mean of two or three independent searches. Any CCSD(T) value with outer waters is ωB97M-V's, plus what CCSD(T) changes in the reaction without them, in which each proton is for this counted as H₃O⁺ less H₂O. There is none if a species has another form among the waters.", "free_energies": "All methods share the terms for nuclear motion: a rigid rotor with B3LYP-D4's unscaled harmonic vibrations, from differences of its forces, with Grimme's free-rotor entropy for modes under about 100 cm⁻¹. Small imaginary wavenumbers, which waters' nearly free turns often give, count as real. The terms include the spin's multiplicity and the symmetry number, which for a complex and its clusters is that of its donors on the nearest ideal polyhedron, halved if it's chiral and its ligand isn't. A linear complex has the whole molecule's, if that is larger. Other forms, conformers and orbital degeneracy aren't counted. Solutes are at 1 mol/L, and water is the pure liquid.", "stand_ins": "So it searched again, with a closed-shell element standing in for the centre, for the forms and outer waters of [Ce(H₂O)₈]³⁺, and for the forms and outer waters of [Ce(C₆H₄NO₂)(H₂O)₇]²⁺. DFT relaxed both results with the real element, and the second was taken if it was clearly lower or a new form.", "energies": "Final energies are single points by PySCF, in the def2-TZVPD basis with density fitting, in SMD's continuum of water at 25 °C, with SMD18's radii for Br and I and at least 2 Å for each metal. Elements past Kr have def2's scalar-relativistic core potentials, and there is no other relativity, no spin–orbit coupling and no counterpoise correction. The second continuum is C-PCM, with 1.2 times the van der Waals radii (1.32 Å for H, and at least 2.4 Å for metals) and no surface tensions. The values in a vacuum are on the same structures. There most ions with two or more negative charges don't bind their last electrons, which only the basis holds in. Ce has def2-TZVP, with no diffuse functions. Open shells are unrestricted. Several fillings of the centre's open shell were tried where its levels lie close. ", "water": "With outer waters, a water molecule's chemical potential is the step from (H₂O)₁₂ to (H₂O)₁₃, by the means of about 16 searches of each. Without them, it's that of one molecule in the continuum, at 55.34 mol/L.", "properties": "Charges, spins and Wiberg's bond orders are of ωB97M-V's orbitals in SMD, in intrinsic atomic orbitals that are built on the free atoms' Hartree–Fock orbitals. The frontier levels are that calculation's too, where the lowest empty one is often a diffuse state, and the dipole is about the centre of mass.", "tests": "Of 464 species that were searched again with twice the starts, 13 came out over 14 kJ/mol lower with outer waters, which is 2.5 powers of ten in a constant, and 13 as much higher. The largest fall was 25 kJ/mol. Of 925 searches of outer waters on ions that had several, 1 ended over 25 kJ/mol above their middle one, or the lower of two. Such a stray is left out, but wouldn't be noticed in a complex with a ligand, which nearly always has only one. In 189 reactions with no outer waters, ωB97M-V/def2-QZVPPD was 2.9 kJ/mol from the main method on average (4.2% of their free energies' mean size). In 189 reactions with no outer waters, ωB97M-V by Psi4 was 0.9 kJ/mol from the main method on average (1.3% of their free energies' mean size).", "runs": "The runs below include those on rival forms, whose warnings needn't apply to the forms that are used."}, "results": [{"model": "with 12 outer waters", "equation": "[Ce(H₂O)₈]³⁺ + C₆H₄NO₂⁻ ⇌ [Ce(C₆H₄NO₂)(H₂O)₇]²⁺ + H₂O", "known_error": "Against 553 binding constants that were measured, or follow from measured constants, ωB97M-V's values with 12 outer waters were 2.5 powers of ten off on average (50% of their mean size), with a mean error of +1.8. The other methods' average misses were: PBE0-D3(BJ) 3.3, r²SCAN-D4 2.9, CCSD(T) 2.5 (on 131). Between like-charged cases that differ only in the ion or the ligand, the 2741 changes were off by 67% of their measured mean size, and 92% of the 1754 of a power of ten or more had the right sign. Within one oxidation state, the 2708 changes were off by 67% of their measured mean size, and 92% of the 1736 of a power of ten or more had the right sign. The check of ωB97M-V, whose marks were 2 powers of ten, 50% and 85%, was missed. For the 172 with a ligand that we class, like this one, as binding by two donors, the mean error was +2.3, with a standard deviation of 1.8. For the 51 with this case's charges, the mean error was +0.3, with a standard deviation of 2.1. For the 12 with this ion, the mean error was +1.8, with a standard deviation of 2.0. For the 3 with this ligand, the mean error was +1.9.", "scatter": "Independent searches of one solute's outer waters scatter by about 6 kJ/mol, which here is a standard deviation of about 1.4 in the value.", "log₁₀ K of binding": {"ωB97M-V": 7.1, "PBE0-D3(BJ)": 5.1, "r²SCAN-D4": 5.9}, "agreement": "The 3 methods agree in sign, and span 2.0, or 28% of ωB97M-V's value. They share the structures and the model of the water, whose errors aren't in that spread."}, {"model": "with no outer waters", "equation": "[Ce(H₂O)₈]³⁺ + C₆H₄NO₂⁻ ⇌ [Ce(C₆H₄NO₂)(H₂O)₇]²⁺ + H₂O", "known_error": "Against 553 binding constants that were measured, or follow from measured constants, ωB97M-V's values with no outer waters were 9.3 powers of ten off on average (185% of their mean size), with a mean error of +9.3. The other methods' average misses were: PBE0-D3(BJ) 10.0, r²SCAN-D4 10.1, LC-ωPBE-D3(BJ) 10.4, CCSD(T) 9.1 (on 188). Between like-charged cases that differ only in the ion or the ligand, the 2741 changes were off by 121% of their measured mean size, and 93% of the 1754 of a power of ten or more had the right sign. Within one oxidation state, the 2708 changes were off by 120% of their measured mean size, and 93% of the 1736 of a power of ten or more had the right sign. The check of ωB97M-V, whose marks were 2 powers of ten, 50% and 85%, was missed. For the 172 with a ligand that we class, like this one, as binding by two donors, the mean error was +9.8, with a standard deviation of 4.6. For the 51 with this case's charges, the mean error was +10.5, with a standard deviation of 5.4. For the 12 with this ion, the mean error was +8.8, with a standard deviation of 4.4. For the 3 with this ligand, the mean error was +7.0.", "log₁₀ K of binding": {"ωB97M-V": 8.4, "PBE0-D3(BJ)": 8.1, "r²SCAN-D4": 8.8, "LC-ωPBE-D3(BJ)": 8.3}, "agreement": "The 4 methods agree in sign, and span 0.7, or 8% of ωB97M-V's value. They share the structures and the model of the water, whose errors aren't in that spread.", "in_another_continuum": {"ωB97M-V in C-PCM": 17.7}}], "free_energy's_parts_kJ_per_mol": {"ωB97M-V energy in a vacuum": -1243.8, "ωB97M-V SMD solvation": 1162.7, "B3LYP-D4 nuclear motion, with spin and symmetry": 32.9, "total with no outer waters": -48.2, "ωB97M-V change to the model with outer waters": 7.9, "total with 12 outer waters": -40.3}, "species": [{"species": "[Ce(H₂O)₈]³⁺", "spin": "doublet", "spins_tried": ["doublet"], "ωB97M-V_⟨S²⟩": 0.75, "coordination_number": 8, "shape": "square antiprismatic", "bonds_to_the_centre": [{"donor": "H₂O", "B3LYP-D4_lengths_Å": [2.553, 2.557, 2.558, 2.562, 2.57, 2.571, 2.587, 2.587], "ωB97M-V_bond_orders": [0.32, 0.32, 0.32, 0.32, 0.31, 0.31, 0.3, 0.3]}], "ωB97M-V_charges_e": {"Ce": 1.59, "H₂O, on average": 0.18}, "ωB97M-V_spin_on_the_centre": 1.0, "most_positive_proton": {"on": "O", "ωB97M-V_charge_e": 0.432, "B3LYP-D4_bond_length_Å": 0.971}, "ωB97M-V_levels_eV": {"highest filled": -9.406, "lowest empty": 0.148}, "ωB97M-V_dipole_D": 0.64, "ωB97M-V_SMD_solvation_energy_kJ_per_mol": -1853.2, "B3LYP-D4_zero_point_energy_kJ_per_mol": 493.0, "symmetry_number": 8, "searched": {"relaxations by the learned potential": 528, "constitutions ranked by DFT": 22, "forms that DFT began to relax": 13}, "other_forms": [{"form": "[Ce(H₂O)₉]³⁺", "spin": "doublet", "shape": "tricapped trigonal prismatic", "donors": {"H₂O": 9}, "free_energy_above_it_with_no_outer_waters_kJ_per_mol": {"ωB97M-V": -2.5, "PBE0-D3(BJ)": 3.0, "r²SCAN-D4": -5.6, "LC-ωPBE-D3(BJ)": 4.5}}, {"form": "[Ce(H₂O)₇]³⁺", "spin": "doublet", "shape": "capped octahedral", "donors": {"H₂O": 7}, "free_energy_above_it_with_no_outer_waters_kJ_per_mol": {"ωB97M-V": 10.2, "PBE0-D3(BJ)": 6.1, "r²SCAN-D4": 14.4, "LC-ωPBE-D3(BJ)": 4.2}}], "forms_compared_with_outer_waters": {"about": "Each is from its own search, and as DFT left it. ", "forms": [{"form": "[Ce(H₂O)₈]³⁺", "spin": "doublet", "shape": "square antiprismatic", "donors": {"H₂O": 8}}, {"form": "[Ce(H₂O)₉]³⁺", "spin": "doublet", "shape": "capped square antiprismatic", "donors": {"H₂O": 9}}]}, "its_clusters_with_outer_waters": [{"hydrogen_bonds_given_to_the_outer_waters": 15, "hydrogen_bonds_taken_from_them": 6, "ωB97M-V_charge_on_them_e": 0.63, "B3LYP-D4_bonds_to_the_centre_Å": {"H₂O": [2.527, 2.54, 2.597, 2.598, 2.6, 2.601, 2.615, 2.618]}, "ωB97M-V_chemical_potential_less_that_with_no_outer_waters_kJ_per_mol": -4.1}, {"hydrogen_bonds_given_to_the_outer_waters": 15, "hydrogen_bonds_taken_from_them": 2, "ωB97M-V_charge_on_them_e": 0.85, "B3LYP-D4_bonds_to_the_centre_Å": {"H₂O": [2.527, 2.531, 2.538, 2.554, 2.568, 2.568, 2.625, 2.665]}, "ωB97M-V_chemical_potential_less_that_with_no_outer_waters_kJ_per_mol": -20.2}]}, {"species": "C₆H₄NO₂⁻", "spin": "singlet", "ωB97M-V_most_negative_donor's_charge_e": -0.77, "ωB97M-V_levels_eV": {"highest filled": -9.471, "lowest empty": 0.878}, "ωB97M-V_dipole_D": 15.02, "ωB97M-V_SMD_solvation_energy_kJ_per_mol": -305.9, "B3LYP-D4_zero_point_energy_kJ_per_mol": 238.0, "symmetry_number": 1, "searched": {"relaxations by the learned potential": 176, "constitutions ranked by DFT": 1, "forms that DFT began to relax": 3}, "its_clusters_with_outer_waters": [{"hydrogen_bonds_given_to_the_outer_waters": 0, "hydrogen_bonds_taken_from_them": 5, "ωB97M-V_charge_on_them_e": -0.36, "ωB97M-V_chemical_potential_less_that_with_no_outer_waters_kJ_per_mol": -7.6}, {"hydrogen_bonds_given_to_the_outer_waters": 0, "hydrogen_bonds_taken_from_them": 6, "ωB97M-V_charge_on_them_e": -0.41, "ωB97M-V_chemical_potential_less_that_with_no_outer_waters_kJ_per_mol": -10.1}, {"hydrogen_bonds_given_to_the_outer_waters": 0, "hydrogen_bonds_taken_from_them": 5, "ωB97M-V_charge_on_them_e": -0.38, "ωB97M-V_chemical_potential_less_that_with_no_outer_waters_kJ_per_mol": -8.5}]}, {"species": "[Ce(C₆H₄NO₂)(H₂O)₇]²⁺", "spin": "doublet", "spins_tried": ["doublet"], "ωB97M-V_⟨S²⟩": 0.75, "coordination_number": 9, "shape": "capped square antiprismatic", "bonds_to_the_centre": [{"donor": "carboxyl O of C₆H₄NO₂", "B3LYP-D4_lengths_Å": [2.452], "ωB97M-V_bond_orders": [0.42]}, {"donor": "ring N of C₆H₄NO₂", "B3LYP-D4_lengths_Å": [2.678], "ωB97M-V_bond_orders": [0.3]}, {"donor": "H₂O", "B3LYP-D4_lengths_Å": [2.605, 2.608, 2.612, 2.615, 2.615, 2.633, 2.635], "ωB97M-V_bond_orders": [0.29, 0.29, 0.28, 0.28, 0.28, 0.27, 0.27]}], "ωB97M-V_charges_e": {"Ce": 1.44, "C₆H₄NO₂": -0.54, "H₂O, on average": 0.16}, "ωB97M-V_spin_on_the_centre": 1.01, "most_positive_proton": {"on": "O", "ωB97M-V_charge_e": 0.427, "B3LYP-D4_bond_length_Å": 0.97}, "ωB97M-V_levels_eV": {"highest filled": -8.981, "lowest empty": 0.253}, "ωB97M-V_dipole_D": 24.23, "ωB97M-V_SMD_solvation_energy_kJ_per_mol": -965.6, "B3LYP-D4_zero_point_energy_kJ_per_mol": 678.9, "symmetry_number": 1, "searched": {"relaxations by the learned potential": 980, "constitutions ranked by DFT": 95, "forms that DFT began to relax": 37}, "other_forms": [{"form": "[Ce(C₆H₄NO₂)(H₂O)₈]²⁺", "spin": "doublet", "shape": "capped square antiprismatic", "donors": {"carboxyl O of C₆H₄NO₂": 1, "H₂O": 8}, "free_energy_above_it_with_no_outer_waters_kJ_per_mol": {"ωB97M-V": 12.4, "PBE0-D3(BJ)": 10.9, "r²SCAN-D4": 5.8, "LC-ωPBE-D3(BJ)": 17.2}}, {"form": "[Ce(C₆H₄NO₂)(H₂O)₅]²⁺", "spin": "doublet", "shape": "pentagonal bipyramidal", "donors": {"ring N of C₆H₄NO₂": 1, "carboxyl O of C₆H₄NO₂": 1, "H₂O": 5}, "free_energy_above_it_with_no_outer_waters_kJ_per_mol": {"ωB97M-V": 8.2, "PBE0-D3(BJ)": -2.9, "r²SCAN-D4": 9.3, "LC-ωPBE-D3(BJ)": -4.9}}], "B3LYP-D4_harmonic_wavenumbers_cm⁻¹": "73i 28 32 45 59 60 76 78 86 96 99 107 109 116 120 122 127 132 132 148 152 157 167 172 176 179 193 206 208 221 229 236 247 262 274 278 280 311 314 323 330 388 390 392 397 409 420 423 428 454 520 531 648 712 714 774 853 855 933 1004 1035 1046 1066 1106 1148 1196 1301 1337 1403 1466 1505 1558 1559 1560 1560 1567 1572 1578 1618 1634 1654 3200 3205 3220 3230 3748 3755 3757 3758 3758 3763 3764 3832 3835 3836 3838 3839 3842 3846", "B3LYP-D4_atoms_Å": "Ce 0.000 0.000 0.000; N 1.206 2.070 1.196; C 2.278 2.694 0.696; C 2.899 3.760 1.352; C 2.379 4.185 2.575; C 1.260 3.532 3.097; C 0.700 2.477 2.375; C -0.520 1.726 2.878; O -1.026 2.046 3.968; O -0.947 0.793 2.118; H 2.653 2.333 -0.264; H 3.771 4.240 0.905; H 2.838 5.015 3.117; H 0.820 3.829 4.048; O -1.859 1.785 -0.400; O 0.414 -2.524 -0.625; O 1.225 -1.106 2.015; O -2.126 -1.342 0.721; O -1.366 -0.652 -2.157; O 2.498 -0.367 -0.669; O 0.667 1.562 -1.988; H 1.761 -1.903 1.877; H 1.497 1.274 -2.401; H -2.008 -2.304 0.755; H -0.363 -2.999 -0.959; H -2.428 1.854 0.383; H -0.840 -1.048 -2.869; H 3.163 -0.101 -0.013; H -2.330 -1.073 1.632; H 0.766 -3.083 0.086; H -2.067 -1.297 -1.973; H 2.676 -1.304 -0.847; H -2.458 1.603 -1.141; H 0.017 1.588 -2.707; H 0.666 -1.297 2.784", "forms_compared_with_outer_waters": {"about": "Each is from its own search, and as DFT left it. Their free energies are by ωB97M-V and the learned potential's vibrations, and are unsure by about 10 kJ/mol. ", "forms": [{"form": "[Ce(C₆H₄NO₂)(H₂O)₇]²⁺", "spin": "doublet", "shape": "capped square antiprismatic", "donors": {"ring N of C₆H₄NO₂": 1, "carboxyl O of C₆H₄NO₂": 1, "H₂O": 7}, "free_energy_kJ_per_mol": 0}, {"form": "[Ce(C₆H₄NO₂)(H₂O)₈]²⁺", "spin": "doublet", "shape": "capped square antiprismatic", "donors": {"carboxyl O of C₆H₄NO₂": 1, "H₂O": 8}, "free_energy_kJ_per_mol": 5}]}, "its_clusters_with_outer_waters": [{"hydrogen_bonds_given_to_the_outer_waters": 14, "hydrogen_bonds_taken_from_them": 5, "ωB97M-V_charge_on_them_e": 0.52, "B3LYP-D4_bonds_to_the_centre_Å": {"carboxyl O of C₆H₄NO₂": [2.51], "ring N of C₆H₄NO₂": [2.73], "H₂O": [2.541, 2.549, 2.595, 2.602, 2.616, 2.668, 2.715]}, "ωB97M-V_chemical_potential_less_that_with_no_outer_waters_kJ_per_mol": -22.1}], "the_first_cluster's_B3LYP-D4_atoms_Å": "Ce 0.000 0.000 0.000; N 1.377 2.143 0.980; C 2.504 2.616 0.438; C 3.142 3.765 0.911; C 2.575 4.452 1.985; C 1.393 3.965 2.546; C 0.829 2.803 2.017; C -0.432 2.203 2.596; O -1.052 2.821 3.490; O -0.783 1.073 2.130; H 2.914 2.052 -0.401; H 4.065 4.107 0.440; H 3.045 5.355 2.381; H 0.912 4.466 3.385; O -1.802 1.828 -0.386; O 0.265 -2.601 -0.532; O 1.144 -1.074 2.076; O -2.027 -1.198 0.977; O -1.453 -0.724 -2.176; O 2.416 -0.473 -0.628; O 0.695 1.459 -2.058; H 1.469 -1.986 1.877; H 1.274 0.938 -2.656; H -2.287 -2.061 0.590; H -0.579 -3.089 -0.415; H -2.622 1.554 0.088; H -0.865 -1.306 -2.706; H 3.129 -0.959 -0.155; H -2.819 -0.615 1.016; H 0.933 -3.027 0.056; H -2.295 -1.223 -2.079; H 2.614 -0.499 -1.588; H -2.044 1.949 -1.325; H -0.083 1.713 -2.595; H 0.502 -1.155 2.819; O -3.827 -2.178 -2.068; H -4.140 -2.475 -2.937; H -4.596 -1.757 -1.650; O 0.524 -2.371 -3.213; H 0.410 -3.190 -3.717; H 0.559 -2.630 -2.257; O 2.187 -3.434 1.211; H 2.269 -4.199 1.829; H 3.080 -3.041 1.102; O 2.330 -0.356 -3.364; H 1.759 -1.151 -3.497; H 2.980 -0.348 -4.081; O -3.880 0.820 1.128; H -4.811 0.823 0.860; H -3.849 1.213 2.040; O -2.307 -3.616 -0.308; H -2.688 -4.423 0.069; H -2.934 -3.300 -0.999; O -1.851 1.748 -3.168; H -2.311 1.920 -4.002; H -1.842 0.769 -3.033; O -0.831 -0.890 4.021; H -1.528 -1.549 3.882; H -1.060 -0.150 3.413; O 2.389 -5.554 2.954; H 1.991 -5.354 3.817; H 1.921 -6.349 2.651; O 4.329 -1.730 0.909; H 5.266 -1.752 0.664; H 4.246 -1.091 1.661; O -3.631 1.922 3.600; H -2.684 2.218 3.626; H -3.705 1.255 4.300; O 3.544 0.056 2.818; H 3.719 -0.159 3.746; H 2.626 -0.268 2.647"}], "run_times": ["a search by a learned potential (OrbMol-v2, with a cheap continuum), with single points by B3LYP-D4 in C-PCM water in PySCF, 3 runs (3 to 31 atoms): 18 to 640 s each on 8 vCPUs (AMD EPYC, Intel Xeon).", "relaxation of the likeliest forms by B3LYP-D4 in C-PCM water, in PySCF, 4 runs (28 to 35 atoms): 551 to 4,643 s each on 16 vCPUs (AMD EPYC, Intel Xeon).", "a search by a learned potential (OrbMol-v2, with a cheap continuum), with single points and forces by B3LYP-D4 in C-PCM water in PySCF (31 atoms): 680 s on 8 vCPUs (AMD EPYC).", "a search by a learned potential (OrbMol-v2, with a cheap continuum and a closed-shell stand-in for the centre), with single points by B3LYP-D4 in C-PCM water in PySCF (28 atoms): 506 s on 8 vCPUs (AMD EPYC).", "a search by a learned potential (OrbMol-v2, with a cheap continuum and a closed-shell stand-in for the centre), with single points and forces by B3LYP-D4 in C-PCM water in PySCF (28 atoms): 740 s on 8 vCPUs (AMD EPYC).", "relaxation of the likeliest forms by B3LYP-D4 in C-PCM water, in PySCF (19 atoms): 372 s on 8 vCPUs (AMD EPYC).", "relaxation of the likeliest forms by B3LYP-D4 in C-PCM water, in PySCF, 2 runs (3 to 13 atoms): 17 to 186 s each on 4 vCPUs (AMD EPYC).", "vibrations by B3LYP-D4 in C-PCM water, in PySCF, 2 runs (3 to 13 atoms): 5 to 374 s each on 4 vCPUs (AMD EPYC).", "def2-TZVPD single points in PySCF, in four functionals in SMD water, and in ωB97M-V also in C-PCM and a vacuum, 5 runs (3 to 25 atoms): 11 to 1,155 s each on 4 vCPUs (AMD EPYC, Intel Xeon).", "def2-TZVPD single points in PySCF, in four functionals in SMD water, and in ωB97M-V also in C-PCM and a vacuum, 9 runs (26 to 32 atoms): 748 to 3,553 s each on 8 vCPUs (AMD EPYC, Intel Xeon).", "vibrations by B3LYP-D4 in C-PCM water, in PySCF, 7 runs (28 to 38 atoms): 1,016 to 2,287 s each on 32 vCPUs (AMD EPYC, Intel Xeon).", "vibrations by B3LYP-D4 in C-PCM water, in PySCF, 2 runs (22 to 25 atoms): 736 to 1,107 s each on 16 vCPUs (AMD EPYC).", "a search of outer waters by a learned potential (OrbMol-v2, with a cheap continuum), 9 runs (49 to 74 atoms): 709 to 1,741 s each on 32 vCPUs (AMD EPYC, Intel Xeon).", "relaxation with outer waters by B3LYP-D4 in C-PCM water, in PySCF, 12 runs (61 to 74 atoms): 1,302 to 5,294 s each on 32 vCPUs (AMD EPYC, Intel Xeon).", "a search of outer waters by a learned potential (OrbMol-v2, with a cheap continuum), with a closed-shell stand-in for the centre, 6 runs (61 to 74 atoms): 1,698 to 3,060 s each on 32 vCPUs (AMD EPYC).", "def2-TZVPD single points in PySCF, in three functionals in SMD water, 4 runs (61 to 64 atoms): 1,321 to 1,954 s each on 32 vCPUs (AMD EPYC, Intel Xeon).", "vibrations with outer waters by B3LYP-D4 in C-PCM water, in PySCF, 25 runs (49 to 71 atoms): 1,130 to 7,086 s each on 32 vCPUs (AMD EPYC, Intel Xeon).", "relaxation with outer waters by B3LYP-D4 in C-PCM water, in PySCF, 3 runs (49 atoms): 601 to 641 s each on 16 vCPUs (AMD EPYC).", "def2-TZVPD single points in PySCF, in three functionals in SMD water, 3 runs (49 atoms): 785 to 861 s each on 16 vCPUs (AMD EPYC, Intel Xeon).", "a search by a learned potential (OrbMol-v2, with a cheap continuum), with single points by B3LYP-D4 in C-PCM water in PySCF, 2 runs (35 to 38 atoms): 1,169 to 2,614 s each on 16 vCPUs (AMD EPYC, Intel Xeon).", "a search by a learned potential (OrbMol-v2, with a cheap continuum), with single points and forces by B3LYP-D4 in C-PCM water in PySCF (38 atoms): 4,100 s on 16 vCPUs (AMD EPYC).", "relaxation of the likeliest forms by B3LYP-D4 in C-PCM water, in PySCF, 4 runs (38 atoms): 2,759 to 5,515 s each on 32 vCPUs (AMD EPYC, Intel Xeon).", "a search by a learned potential (OrbMol-v2, with a cheap continuum and a closed-shell stand-in for the centre), with single points by B3LYP-D4 in C-PCM water in PySCF (38 atoms): 2,532 s on 16 vCPUs (AMD EPYC).", "a search by a learned potential (OrbMol-v2, with a cheap continuum and a closed-shell stand-in for the centre), with single points and forces by B3LYP-D4 in C-PCM water in PySCF (38 atoms): 4,122 s on 16 vCPUs (AMD EPYC).", "def2-TZVPD single points in PySCF, in four functionals in SMD water, and in ωB97M-V also in C-PCM and a vacuum, 6 runs (35 to 38 atoms): 1,377 to 2,079 s each on 16 vCPUs (AMD EPYC, Intel Xeon).", "def2-TZVPD single points in PySCF, in three functionals in SMD water, 2 runs (71 to 74 atoms): 1,967 to 2,915 s each on 60 vCPUs (AMD EPYC, Intel Xeon)."]}